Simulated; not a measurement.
{"formula": "Ca12Ag6In", "space_group": "Im-3", "property": "relaxed structure and formation energy", "method": {"name": "r²SCAN", "program": "dft", "known_error": "On alloys and other crystals with few anions or none in our tests, it missed measured formation enthalpies by 0.05 eV per atom and volumes by 1.5% on average. Its competing phases and elements may have used any of our builds. Put on one zero, their energies agreed within 0.13 meV per atom in nine of ten, but about one magnetic run in fifty ended in another state."}, "notes": ["A learned potential took the relaxation's first steps, and DFT finished it. No distortion of lower symmetry was looked for, except any that an order of spins or orbitals brings, so the crystal may be unstable against one.", "The hull is built from a list of measured and predicted phases of these elements, in the same method. Most of those were relaxed by a learned potential and then loosely by DFT, which in a few left the potential's cell as it was.", "In our tests the cohesive energies of 22 transition metals missed by 0.4 eV per atom on average, and a compound carries its elements' errors in proportion.", "The states at the Fermi level are averaged over about 0.1 eV.", "The formation energy is relative to fcc Ca, fcc Ag and tetragonal In.", "Our list of phases has no other structure of this formula, so none was compared."], "values": {"formation_energy_eV_per_atom": -0.248, "energy_above_hull_meV_per_atom": 50, "cohesive_energy_eV_per_atom": 2.6, "band_gap_eV": 0.0, "states_at_fermi_level_per_eV_per_atom": 0.78, "unenhanced_sommerfeld_coefficient_mJ_per_K2_per_mol_of_atoms": 1.83, "density_g_per_cm3": 3.54, "volume_Å3_per_atom": 30.7, "magnetic_order": "none", "dimensions_of_bonding": 3, "is_polar": false, "nearest_neighbours_Å": {"Ag–Ag": 2.74, "Ca–Ag": 2.96, "Ca–In": 3.62}, "neighbours": {"Ca": "4 Ag (1 at 2.96, 2 at 3.21 and 1 at 3.76 Å), 1 In at 3.62 Å and 5 Ca (4 at 3.80 and 1 at 3.82 Å)", "Ag": "1 Ag at 2.74 Å and 8 Ca (2 at 2.96, 4 at 3.21 and 2 at 3.76 Å)", "In": "12 Ca at 3.62 Å [icosahedron]"}, "lowest_mixture_of_other_formulas": [{"formula": "Ca5Ag3", "space_group": "I4/mcm", "share_of_atoms": 0.655, "formation_energy_eV_per_atom": -0.257, "structure_is_from": "the Materials Project"}, {"formula": "Ca5Ag2In", "space_group": "I4/mcm", "share_of_atoms": 0.281, "formation_energy_eV_per_atom": -0.364, "structure_is_from": "Alexandria"}, {"formula": "Ca8In3", "space_group": "P-1", "share_of_atoms": 0.064, "formation_energy_eV_per_atom": -0.423, "structure_is_from": "the Materials Project"}], "energy_above_that_mixture_meV_per_atom": 50}, "structure": {"cell": {"a": 10.527}, "sites": [["Ca", "24g", 0, 0.1814, 0.2917], ["Ag", "12e", 0.1299, 0, 0.5], ["In", "2a", 0, 0, 0]], "relaxed_in": "r²SCAN", "before_relaxation": {"source": "a calculated one from the Alexandria database", "space_group": "Im-3", "cell": {"a": 10.546}, "sites": [["Ca", "24g", 0, 0.1814, 0.2896], ["Ag", "12e", 0.1314, 0, 0.5], ["In", "2a", 0, 0, 0]]}}, "notes_on_the_results": {"notes": ["No lower state came from starting with parallel spins. The first, coarse run had moments, which died in the relaxation."]}, "run_times": {"relaxation_and_ground_state": ["The learned potential PET-MAD, first guess at the structure, which DFT may not use (19 atoms): 13 s on 4 vCPUs (AMD EPYC).", "r²SCAN single point, 4 runs (19 atoms): from 20 s (4×4×4 k-mesh, light settings) to 99 s (3×3×3 k-mesh, spin-polarised) on 4 vCPUs (Intel Xeon), summing to 3.8 min.", "r²SCAN single point (19 atoms, 6×6×6 k-mesh): 46 s on 16 vCPUs (Intel Xeon).", "r²SCAN relaxation, 2 runs (19 atoms, 4×4×4 k-mesh, spin-polarised, 4 steps): 36 to 54 s each on 16 vCPUs (Intel Xeon).", "r²SCAN single point with band energies (19 atoms, 5×5×5 k-mesh, bands at 35 k-points): 19 s on 16 vCPUs (Intel Xeon).", "Together these used 58 vCPU-minutes."]}}